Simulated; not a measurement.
{"material": "Pnma GeSe(001) on Cmc2₁ Sr₂Nb₂O₇(010)", "family": "junctions of semiconductors and insulators", "design": {"substrate": "Sr2Nb2O7", "film": "GeSe", "fit": 1}, "method": "One abrupt interface between two stoichiometric slabs in vacuum, at 0 K, with the film strained to the substrate. Indices are on the axes of each space group's standard setting. Each crystal was relaxed beforehand in r²SCAN+rVV10 in VASP. The learned potential PET-MAD ranked its faces and endings, and with D3 chose the arrangement, and but for magnetic metals and some other magnets set the film's thinning and inner displacements and each slab's far face, which DFT holds as they are. r²SCAN+rVV10 in our DFT code (PAW, 480 eV, dipole correction) relaxed up to 6 Å on each side of the interface, and the same atoms of each slab alone, for up to three pairs of endings. The values are those of the pair with the highest work of separation less the cost of its two cuts, which is the potential's less what the bare slabs gain in DFT. Band edges are those of the unstrained bulk crystals in HSE06, plus any spin–orbit shift from r²SCAN in VASP, lined up by the atoms' potentials in each slab's middle, and followed to the interface along any field there.", "check_against_measurements": {"summary": "The valence offsets were compared with published measurements on 103 pairs, whatever face was measured, and the conduction offsets on 40, many of them derived from measured gaps. They were 0.91 and 0.93 eV off (root mean square). Half of the valence offsets were within 0.38 eV, but 19 missed by over 1 eV, and the worst by 3.9 eV. Sorted afterwards, those with a face that is said to be made neutral by a partly filled plane, or with a warning of a field, did no better than predicting no change, and those with a gap of over 6 eV were about 1.2 eV off. The work and the dipole are unchecked. About a fifth of the library was added after this comparison: most of its magnets, ordered alloys and semimetals, every crystal of over 24 atoms, and those with Pr, Nd or a noble gas.", "properties": {"valence offset": {"bar": "missed, with a mean error in a change of 0.92 eV, against a bar of 0.35 and 1.76 for predicting no change", "least_change_taken_as_resolved": "0.95 eV"}, "conduction offset": {"bar": "missed, with a mean error in a change of 0.70 eV, against a bar of 0.35 and 1.42 for predicting no change", "least_change_taken_as_resolved": "0.95 eV"}}}, "known_limit": "Our DFT code often warns that a k-mesh, which is shifted off Γ, lacks the crystal's symmetry. For 107 bulk crystals with that warning, the HSE06 gaps were within 0.1 eV of VASP's. Its effect on the slabs is untested.", "warnings": ["Nothing tests how far the two crystals would react in time, or whether this interface could be grown. Other faces, endings or oxygen contents can give very different values."], "caution": "Some of these results are doubtful; see the notes after them.", "substrate": {"formula": "Sr2Nb2O7", "space_group": "Cmc2_1", "lattice_lengths_A": [3.961, 26.652, 5.713], "face": "(010)", "cells_in_the_ending": 1, "outer_planes_before_relaxing": "SrO, O at 0.4 Å, Nb at 1.4 Å, O at 1.7 Å", "on_the_relaxed_bare_face": "each element's outermost atom lies at a depth of 0.0 Å for O, 0.7 Å for Sr and 1.3 Å for Nb", "hse06_gap_eV": 4.05, "r2scan_rvv10_gap_without_spin_orbit_coupling_eV": 3.18, "spin_orbit_coupling_included": true, "bare_ionisation_energy_eV": 7.7, "bare_electron_affinity_eV": 3.65}, "film": {"formula": "GeSe", "space_group": "Pnma", "lattice_lengths_A": [10.904, 3.785, 4.571], "face": "(001)", "cells_in_the_ending": 1, "outer_planes_before_relaxing": "Ge, Se₂ at 1.8 Å, Ge at 2.3 Å", "on_the_relaxed_bare_face": "each element's outermost atom lies at a depth of 0.0 Å for Ge and 1.2 Å for Se", "note": "The lattice lengths are the unstrained crystal's, and the bare levels the strained film's.", "hse06_gap_eV": 1.33, "r2scan_rvv10_gap_without_spin_orbit_coupling_eV": 1.04, "spin_orbit_coupling_included": true, "bare_ionisation_energy_eV": 4.82, "bare_electron_affinity_eV": 3.49}, "fit": "1 cell of GeSe(001) on 2 of Sr₂Nb₂O₇(010), with [010] along [100], in 45.3 Å² and 128 atoms; the film is strained by +4.8% and +4.6% in the plane and −5.1% along its normal", "values": {"valence_offset_eV": 3.12, "conduction_offset_eV": 0.4, "work_of_separation_J_per_m2": 0.36, "shortest_distance_across_A": 1.91, "interface_dipole_eV": 0.25, "alignment": "staggered (type II), with the lower conduction edge in Sr₂Nb₂O₇ and the higher valence edge in GeSe"}, "standard_errors": {}, "definitions": {"valence_offset_eV": "The film's valence edge less the substrate's.", "conduction_offset_eV": "The film's conduction edge less the substrate's.", "work_of_separation_J_per_m2": "The energy to part the interface into two relaxed slabs, with the film still strained.", "shortest_distance_across_A": "The shortest distance between an atom of the substrate and one of the film.", "interface_dipole_eV": "How far joining raises the film's levels against the substrate's, from where a common vacuum level puts them."}, "search": ["the learned potential PET-MAD, with D3's dispersion, relaxed 32 placings, and has a work of separation of 0.34 J/m² for this one", "Sr₂Nb₂O₇ ends, before relaxing and in one cell of its face, in SrO, O at 0.4 Å, Nb at 1.4 Å, O at 1.7 Å", "GeSe ends, before relaxing and in one cell of its face, in Ge, Se₂ at 1.8 Å, Ge at 2.3 Å"], "other_endings": [], "bonding": "shortest distance across 1.91 Å (Ge–O, the film's atom first); contacts within 1.17 times their covalent radii and 0.7 Å of both atoms' shortest: Ge–O 2.2 per nm² at 1.91 Å, Se–Sr 6.6 per nm² at 3.16–3.20 Å", "structure": {"cell_A": [[3.961, 0.0, 0.0], [0.0, 11.426, 0.0], [0.0, 0.0, 61.44]], "symbols": "O Sr O Nb O O O Nb Sr O O O O Sr Nb O O O Nb O Sr O O Sr O Nb O O O Nb Sr O O O O Sr Nb O O O Nb O Sr O O Sr O Nb O O O Nb Sr O O O O Sr Nb O O O Nb O Sr O O Sr O Nb O O O Nb Sr O O O O Sr Nb O O O Nb O Sr O Ge Se Se Ge Ge Se Se Ge Ge Se Se Ge Ge Se Se Ge Ge Se Se Ge Ge Se Se Ge Ge Se Se Ge Ge Se Se Ge Ge Se Se Ge Ge Se Se Ge", "substrate_atoms": 88, "positions_from_the_learned_potential_A": [[0.0, 1.04, 6.56], [1.98, 2.41, 7.24], [0.0, 3.89, 6.93], [0.0, 5.46, 7.83], [1.98, 11.38, 8.21], [0.0, 1.75, 9.24], [0.0, 4.61, 9.78], [0.01, 2.88, 10.69], [1.99, 0.02, 10.84], [1.98, 2.99, 10.93], [0.0, 1.42, 12.03], [0.0, 4.28, 12.45], [1.98, 0.14, 13.54], [1.98, 2.87, 13.62], [0.0, 0.01, 13.79], [0.0, 1.74, 14.71], [0.0, 4.56, 15.22], [1.98, 2.88, 16.27], [0.0, 2.69, 16.57], [0.0, 1.18, 17.58], [1.98, 5.35, 17.74], [3.96, 3.9, 17.98], [1.98, 1.04, 19.82], [0.0, 2.5, 20.07], [1.98, 4.04, 20.23], [1.98, 5.55, 21.24], [0.0, 0.03, 21.54], [1.98, 1.7, 22.59], [1.98, 4.6, 23.1], [1.98, 2.86, 24.01], [3.96, 0.02, 24.19], [0.0, 3.0, 24.26], [1.98, 1.42, 25.36], [1.98, 4.28, 25.77], [0.0, 0.13, 26.9], [3.96, 2.89, 27.01], [1.98, 0.04, 27.11], [1.98, 1.73, 28.04], [1.98, 4.51, 28.48], [0.0, 2.86, 29.63], [1.98, 2.77, 29.99], [1.98, 1.15, 30.8], [0.0, 5.36, 31.68], [1.99, 3.96, 31.38], [0.0, 6.76, 6.56], [1.98, 8.12, 7.24], [0.0, 9.6, 6.93], [0.0, 11.17, 7.83], [1.98, 5.67, 8.21], [0.0, 7.46, 9.24], [0.0, 10.32, 9.78], [0.01, 8.59, 10.69], [1.99, 5.73, 10.84], [1.98, 8.71, 10.93], [0.0, 7.14, 12.03], [0.0, 9.99, 12.45], [1.98, 5.86, 13.54], [1.98, 8.59, 13.62], [0.0, 5.72, 13.79], [0.0, 7.45, 14.71], [0.0, 10.27, 15.22], [1.98, 8.6, 16.27], [0.0, 8.4, 16.57], [0.0, 6.89, 17.58], [1.98, 11.07, 17.74], [3.96, 9.61, 17.98], [1.98, 6.76, 19.82], [0.0, 8.21, 20.07], [1.98, 9.75, 20.23], [1.98, 11.26, 21.24], [0.0, 5.74, 21.54], [1.98, 7.41, 22.59], [1.98, 10.31, 23.1], [1.98, 8.58, 24.01], [3.96, 5.73, 24.19], [0.0, 8.71, 24.26], [1.98, 7.14, 25.36], [1.98, 9.99, 25.77], [3.96, 5.87, 26.88], [3.96, 8.59, 26.9], [1.98, 5.69, 27.1], [1.98, 7.49, 28.03], [1.98, 10.33, 28.59], [0.0, 8.6, 29.61], [2.01, 8.29, 29.85], [1.99, 6.8, 30.82], [0.0, 11.16, 30.39], [1.97, 9.65, 31.3], [1.97, 3.63, 54.88], [3.96, 4.61, 53.52], [1.97, 1.41, 53.71], [3.96, 7.16, 53.2], [3.95, 1.62, 52.03], [1.98, 7.02, 51.54], [3.94, 10.56, 51.57], [1.98, 4.5, 50.93], [1.96, 10.34, 49.89], [3.96, 4.79, 49.29], [1.97, 1.39, 49.28], [3.95, 7.29, 48.81], [3.95, 1.58, 47.58], [1.97, 7.11, 47.11], [3.95, 10.5, 47.1], [1.97, 4.6, 46.64], [1.96, 10.31, 45.41], [3.96, 4.79, 44.95], [1.97, 1.39, 44.94], [3.95, 7.29, 44.47], [3.95, 1.58, 43.24], [1.97, 7.11, 42.78], [3.95, 10.5, 42.76], [1.97, 4.6, 42.3], [1.96, 10.31, 41.07], [3.96, 4.79, 40.61], [1.97, 1.39, 40.6], [3.95, 7.29, 40.13], [3.95, 1.58, 38.91], [1.97, 7.11, 38.44], [3.95, 10.54, 38.24], [1.98, 4.58, 38.14], [1.97, 10.44, 36.54], [3.96, 4.61, 36.49], [1.97, 1.53, 36.18], [3.95, 6.91, 35.53], [3.95, 2.03, 34.58], [1.97, 6.16, 34.08], [3.96, 11.07, 33.61], [1.98, 9.46, 33.18]], "relaxed_positions_A": [[0.0, 1.04, 6.56], [1.98, 2.41, 7.24], [0.0, 3.89, 6.93], [0.0, 5.46, 7.83], [1.98, 11.38, 8.21], [0.0, 1.75, 9.24], [0.0, 4.61, 9.78], [0.01, 2.88, 10.69], [1.99, 0.02, 10.84], [1.98, 2.99, 10.93], [0.0, 1.42, 12.03], [0.0, 4.28, 12.45], [1.98, 0.14, 13.54], [1.98, 2.87, 13.62], [0.0, 0.01, 13.79], [0.0, 1.74, 14.71], [0.0, 4.56, 15.22], [1.98, 2.88, 16.27], [0.0, 2.69, 16.57], [0.0, 1.18, 17.58], [1.98, 5.35, 17.74], [3.96, 3.9, 17.98], [1.98, 1.04, 19.82], [0.0, 2.5, 20.07], [1.98, 4.04, 20.23], [1.98, 5.55, 21.24], [0.0, 0.03, 21.54], [1.98, 1.7, 22.59], [1.98, 4.6, 23.1], [1.98, 2.86, 24.01], [3.96, 0.02, 24.19], [0.0, 3.0, 24.26], [1.98, 1.42, 25.36], [1.98, 4.28, 25.77], [0.0, 0.13, 26.89], [3.96, 2.9, 27.01], [1.98, 0.04, 27.12], [1.98, 1.73, 28.03], [1.98, 4.51, 28.48], [-0.0, 2.85, 29.61], [1.98, 2.77, 29.98], [1.98, 1.14, 30.79], [0.0, 5.36, 31.67], [1.98, 3.95, 31.37], [0.0, 6.76, 6.56], [1.98, 8.12, 7.24], [0.0, 9.6, 6.93], [0.0, 11.17, 7.83], [1.98, 5.67, 8.21], [0.0, 7.46, 9.24], [0.0, 10.32, 9.78], [0.01, 8.59, 10.69], [1.99, 5.73, 10.84], [1.98, 8.71, 10.93], [0.0, 7.14, 12.03], [0.0, 9.99, 12.45], [1.98, 5.86, 13.54], [1.98, 8.59, 13.62], [0.0, 5.72, 13.79], [0.0, 7.45, 14.71], [0.0, 10.27, 15.22], [1.98, 8.6, 16.27], [0.0, 8.4, 16.57], [0.0, 6.89, 17.58], [1.98, 11.07, 17.74], [3.96, 9.61, 17.98], [1.98, 6.76, 19.82], [0.0, 8.21, 20.07], [1.98, 9.75, 20.23], [1.98, 11.26, 21.24], [0.0, 5.74, 21.54], [1.98, 7.41, 22.59], [1.98, 10.31, 23.1], [1.98, 8.58, 24.01], [3.96, 5.73, 24.19], [0.0, 8.71, 24.26], [1.98, 7.14, 25.36], [1.98, 9.99, 25.77], [3.96, 5.88, 26.87], [3.96, 8.59, 26.92], [1.98, 5.7, 27.11], [1.98, 7.48, 28.04], [1.98, 10.32, 28.59], [-0.0, 8.61, 29.61], [1.98, 8.3, 29.88], [1.98, 6.8, 30.81], [0.0, 11.17, 30.42], [1.98, 9.62, 31.34], [1.98, 3.62, 54.9], [3.96, 4.6, 53.54], [1.97, 1.4, 53.73], [3.96, 7.15, 53.21], [3.95, 1.61, 52.05], [1.98, 7.01, 51.56], [3.95, 10.55, 51.58], [1.98, 4.49, 50.95], [1.97, 10.33, 49.91], [3.96, 4.78, 49.31], [1.97, 1.38, 49.29], [3.96, 7.28, 48.83], [3.95, 1.57, 47.6], [1.98, 7.09, 47.13], [3.95, 10.49, 47.12], [1.98, 4.59, 46.66], [1.97, 10.3, 45.43], [3.96, 4.78, 44.97], [1.97, 1.38, 44.96], [3.96, 7.28, 44.49], [3.95, 1.57, 43.26], [1.98, 7.09, 42.79], [3.95, 10.49, 42.78], [1.98, 4.59, 42.32], [1.97, 10.3, 41.09], [3.96, 4.78, 40.63], [1.97, 1.38, 40.62], [3.96, 7.28, 40.15], [3.95, 1.57, 38.92], [1.98, 7.09, 38.45], [3.95, 10.53, 38.21], [1.98, 4.57, 38.19], [1.97, 10.46, 36.51], [3.96, 4.63, 36.54], [1.98, 1.56, 36.2], [3.96, 6.91, 35.51], [3.96, 2.1, 34.62], [1.98, 6.09, 34.08], [3.96, 11.13, 33.58], [1.98, 9.48, 33.25]], "largest_force_eV_per_A": 0.028}, "notes_on_the_results": {"warnings": ["The calculated cell of GeSe differs in shape from its measured one by over 5%, so the fit and the strains may not be the real crystal's."]}, "run_times": ["structure search with the learned potential PET-MAD and D3 (128 atoms): 223 s on 16 vCPUs (Intel Xeon).", "r²SCAN+rVV10 potentials and edges of a bulk crystal in our DFT code, 2 runs (8 to 22 atoms): 7 to 8 s each on 16 vCPUs (AMD EPYC).", "HSE06 band edges of a bulk crystal in our DFT code (22 atoms): 18 s on 60 vCPUs (AMD EPYC).", "HSE06 band edges of a bulk crystal in our DFT code (8 atoms): 10 s on 16 vCPUs (AMD EPYC).", "r²SCAN+rVV10 relaxation of a slab in our DFT code, 3 runs (40 to 128 atoms): 51 to 935 s each on 16 vCPUs (AMD EPYC, Intel Xeon).", "r²SCAN+rVV10 single point of a slab in our DFT code, 3 runs (40 to 128 atoms): 44 to 157 s each on 16 vCPUs (AMD EPYC, Intel Xeon)."]}